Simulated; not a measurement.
{"film": "Mo", "face": "Mo(321)", "precursor": "MoCp(CO)2(NO)", "co_reactants": ["CH3OH"], "abbreviations": {"CpH": "cyclopentadiene, C5H6", "Cp": "cyclopentadienyl, C5H5"}, "about": "A calculated cycle of thermal atomic layer deposition (ALD), in growth on one face of the film itself, so it says nothing of nucleation on another material. Its values are calculated, and use a measurement only where they say so. The precursor and the process may never have been tried, and volatility wasn't calculated. * marks an adsorbed species, (g) a gas and (s) a solid. Formulas show which atoms are joined, and no multiple bonds.", "caveat": "In rev-vdW-DF2's tests of this slab with Cl, CO and an adatom, a finer k-mesh than the energies' moved an energy of adsorption by up to 0.02 eV (0.9%), a wider cell (where the site was the same) by 0.010 eV (0.5%), and more held layers by 0.007 eV (0.4%), where the percentages are of those energies' mean size.", "series": ["Thermal ALD on Mo(321) with CH3OH, in which the metal's precursor changes", "Thermal ALD on Mo(321) from MoCp(CO)2(NO), in which the co-reactant changes", "Thermal ALD from MoCp(CO)2(NO) and CH3OH, in which the film or its face changes"], "conditions": "MoCp(CO)2(NO) at 10 Pa for 2 s, then CH3OH at 100 Pa for 10 s, each followed by 5 s in vacuum.", "method": {"slab": "The slab was cut from the crystal at rev-vdW-DF2's lattice (a = 3.149 Å), and is 8.2 Å thick, with its lowest 45% of atoms held. It has narrow (110) terraces, between close-packed steps.", "dft": "Plane-wave PAW DFT in our DFT code. Each adsorbed fragment and each step was calculated alone on a slab about 11 to 14 Å wide. Learned potentials proposed poses and paths, and rev-vdW-DF2 gave the structures and the adsorbates' harmonic vibrations. r²SCAN+rVV10, optB88-vdW and RPBE are single points on those. optB88-vdW is close kin to rev-vdW-DF2, so their agreement shows little. RPBE has no dispersion, and can leave a molecule unbound on those structures, which acts as a false barrier to its landing, so its kinetics means little for bulky precursors.", "network": "The steps were listed by rule: the loss of each ligand, the scissions of small fragments, chosen transfers of H and of ligands, and the ways to volatile products. A step outside that list may be faster. A metal complex or silane that any of our cycles doses is taken only in the pose in which it lands, even where a step makes it on the face. Some have a form that is lower by 0.2 to about 2 eV, so such a step can be far too slow. A larger ligand breaks down only by the one or two routes that a rough search with the learned potential PET-MAD found easiest, and takes H in one order. That choice matters: for one Ru precursor, adding other cycles' carbon fragments cut the growth 7 to 600 times, and the precursor's own deposition thousands of times.", "rates": "Harmonic transition-state theory, on the adsorbates' own modes less a saddle's lowest, with those under 50 cm⁻¹ raised to that, and ideal gases with their full entropy. There's no tunnelling, and equivalent paths count once. Diffusion and a molecule's landing in its adsorbed state are assumed to have no barrier. An atom joins or leaves a solid, with no barrier, as a bare adatom. On a flat face a lone one usually lies well above the solid, so the last ligand may leave more easily at a real step or island. A metal atom can also do so with one of the face's O, as at a kink, and in a further run with one halogen. Either can give etching, which may or may not be real. Where DFT's layers of a compound film's own elements, or of Al or Zn, gather into islands, atoms also pass straight between those and the solids, which can speed etching as well as growth, though a step's values are a lone adatom's. Other atoms first have to leave theirs.", "simulation": "Our own mean-field rate equations, with 15 sites a nm² and nothing fitted to measurements, ran from the clean face for up to 100 cycles. Residues can go on building up for thousands, so even a growth that isn't marked as still changing may later fall, or stop. By-products never return, one with a metal, Si or B but no C or H leaves no faster than its vapour pressure in that functional allows (where it isn't also a reactant, and the calculated solids and 100 Pa of O2 can make it up; RPBE's is often many powers of ten above the others', and can give false etching), and the face keeps its structure. In a cycle, residues stay on top and block the face, and a solid that their chemical potentials favour is only noted. The precursor was also run by itself, on the steps that all its cycles on this face share, and once more with its metal's carbides, nitrides, oxides and phosphides free to grow and one atomic layer of the film within reach. Any carbon of its own can also become graphite, with no barrier, in a third such run, and in no other. In those three its own O, and its N except on a nitride, are crowded as its other fragments are. No other solid has a surface of its own, so the model can miss the growth of an oxide that ends a real window. The cycles ended sooner only where they repeated exactly, or were very slow to integrate. Any others are marked as still changing if their deposit varied by over 5% plus 0.005 atoms a nm² in the last 30, unless they swing. A swing's mean can depend on the time steps. Bare foreign adatoms that are under 1e-20 a site name no solid, unless the face also holds islands of them, or bare carbon chains.", "crowding": "A fragment's binding weakens as in DFT's layers of it, or of one with the same two or more atoms other than H, and steeply beyond the densest, which a small cell can make too sharp for a large ligand. Any other, and NH3, is raised by the layer's spreading pressure times its van der Waals footprint, and if it's volatile by at most its binding. Any attraction in DFT's layers is left out, unless single atoms gather into islands. A gas with a calculated vapour pressure counts as volatile above 1e-4 Pa, a sharp switch that can itself start or stop the growth. Only this cycle's own layers lend their curves, so another cycle on this face may crowd the same fragment differently. A molecule that may lie on top of the layer takes almost no room, so one that evaporates slowly can pile up past a layer. A metal complex's saddle is raised as its reactants are, and any other by the mean of its two sides. There are no hydrogen bonds between unlike species, so NH3 and H2O are hindered too much. In 5678 of our rev-vdW-DF2 calculations of a fragment or a saddle in a layer of another, made after this rule was chosen, the mean rise was 0.52 eV, and 0.80 eV by this rule, whose mean error was 0.50 eV (77% of the rises' mean size). 40% of those layers were of O, CO, Cl or F, and 75% on pure metals. A full layer can jam, since a step's products need their whole size in it, which can give a false lack of growth. Growth can be very sensitive to those sizes: making one residue 7% smaller cut one cycle's a hundredfold, and giving fragments that differ only in H their own sizes, in place of one, moved some onsets by over 200 K, in several functionals alike. The model also assumes that H crowds only H, that bare metal atoms crowd only each other, that a co-reactant's own O, N, halogen, Si, B, Al or Zn species crowd only each other (but for O beside a halide or oxide precursor), and that all the rest crowd each other. In DFT's layers those groups do crowd each other. The assumption stands in for a real layer's defects and for reactions on top of it, so the groups' amounts can add up to more than a real face holds. One further run has a single group. Where a layer was calculated in two cells, and its lone fragment binds more strongly in the wider one than in the narrower, that gain is left out, as is any smaller repulsion."}, "checks_against_measurements": ["This model missed our pass mark against published processes (70% of each outcome right, and temperatures within 50 K, better than guessing their median and 75% in order). So did an earlier version, whose cases guided its changes. It ran at its own doses, on flat faces, and is fitted to no case, but wasn't built blind to any. Growth counted, self-limited or not, at any temperature that the paper tried, unless one foreign solid stayed favoured. The figures are rev-vdW-DF2's. Its new cases are too few for a pass. Of 6 processes that grew the metal, it grew it in 3, but all of those are just old cases with one more dose. In 6 that grew an oxide or a nitride, it grew no metal, but nothing else either. For 7 precursors, its temperatures of decomposition were a mean 219 K from the published ones (42% of the absolute temperature; +162 K with its sign), or 120 K (23%; +40 K) if their carbon can become graphite, against 85 K for guessing their median. Many of the published ones are only upper bounds, and one is disputed. On the old cases, which are no test of the changes, it grew the metal in 19 of the 24 that did (RPBE in 4, and rev-vdW-DF2 in 2 if every adsorbate crowds every other), and wrongly in 3 of the 11 that didn't. It was off by 78 K (16%; +58 K) in 18 lowest reported temperatures of growth, against 47 K for guessing, and by 267 K (50%; +255 K) in 8 of decomposition, or 126 K (24%; +37 K) with graphite, against 86 K. Temperatures outside 50 to 650 °C count as those ends, and without graphite 9 of the 15 precursors didn't decompose below 650 °C. Most of the processes that grew the metal burn the ligands of Ru, Rh or Ir, and none confirms the model's growth from a chloride, or of a silicide or an aluminide.", "Against the tabulated enthalpies of 26 whole reactions of 12 precursors (halides, carbonyls and RuO₄), for each molecule of precursor, the mean absolute error was 1.57 eV (47% of the mean size) in rev-vdW-DF2, 1.59 (47%) in r²SCAN+rVV10, 1.94 (57%) in optB88-vdW and 1.76 (52%) in RPBE. Every one was too far uphill in every method, so the methods' spread doesn't show this error. VASP repeated three of them in all but RPBE, and was a further 0.05 to 0.36 eV uphill (2% to 13% of the error). In rev-vdW-DF2, 93 differences between them of over 0.3 eV (5.1 on average) were 15% off, and 95% had the right sign. So rev-vdW-DF2 missed our pass mark (0.5 eV and 15%). For 3 that burn two precursors' ligands, the mean absolute error was 5.53 eV (8.9% of the mean size) in rev-vdW-DF2, 4.46 (7.1%) in r²SCAN+rVV10, 5.67 (9.1%) in optB88-vdW and 4.88 (7.8%) in RPBE. So rev-vdW-DF2 missed our pass mark (the same).", "Against 15 barriers of small molecules on Ru, Rh, Ir and NiAl, derived from measurements (three are those of functionals that match molecular beams, one of them RPBE), the mean absolute error was 0.41 eV (46% of the mean size) in rev-vdW-DF2, 0.50 (55%) in r²SCAN+rVV10, 0.35 (39%) in optB88-vdW and 0.16 (18%) in RPBE. On average rev-vdW-DF2 put the 7 from the gas 0.56 eV (77%) too low, the 5 splittings on the surface 0.29 eV (31%) too low and the 3 recombinations 0.28 eV (22%) too high. In rev-vdW-DF2, 29 differences between them of over 0.2 eV (0.87 on average) were 58% off, and 86% had the right sign. So rev-vdW-DF2 missed our pass mark (0.2 eV and 25%, with differences under 50% off and 85% right in sign). RPBE met it. Trends between faces are barely tested. No measured case had a halogen, a precursor or a large ligand, or was on Mo or a silicide.", "Against 9 binding energies of H, O and small molecules on Ru, Rh and Ir, derived from measurements, the mean absolute error was 0.33 eV (29% of the mean size) in rev-vdW-DF2, 0.49 (43%) in r²SCAN+rVV10, 0.33 (29%) in optB88-vdW and 0.29 (25%) in RPBE. In rev-vdW-DF2, all of them were too strong. RPBE's error is mostly that of NH₃ and two alkanes, which it binds too weakly or not at all. In rev-vdW-DF2, 7 differences between them of over 0.2 eV (0.61 on average) were 25% off, and 100% had the right sign. So rev-vdW-DF2 missed our pass mark (0.2 eV and 25%, with differences under 50% off and 85% right in sign). Trends between faces are barely tested. No measured case had a halogen, a precursor or a large ligand, or was on Mo or a compound."], "this_network": {"fragments": 69, "steps": {"with a saddle": 99, "with no saddle on their lowest proposed path": 3, "with an estimated top": 3}, "layers": 18}, "how_steps_are_given": "Each functional's list is the reaction energy and the barrier (electronic, in eV), and log10 of the rate constant per second at 200, 300 and 400 °C. All are for the bare face, and count from reactants that lie apart, so crowding changes them. A rate is the constant times each reactant's coverage, and a landing's is for one site at its dose's pressure. The bonds and the prefactor are rev-vdW-DF2's, and the prefactor goes with the electronic barrier at 300 °C. The lists of fastest steps rank only scissions, chosen transfers and desorption, and not additions or most other reverse steps, which may be faster.", "cycle": {"simulation": "rev-vdW-DF2's at 400 °C", "outcome": "no growth of Mo, with solid C favoured", "route": "A closed route for one unit of film, which doesn't run at any useful rate. It's pieced together from the commonest steps in any of that simulation's cycles, with a preference for taking up a co-reactant and for ordinary by-products.", "net": {"reaction": "MoCp(CO)2(NO)(g) + 14/5 CH3OH(g) → Mo(s) + 3/5 CpH(g) + 29/5 HCHO(g) + HCN(g)", "electronic energy, and free energy at 200, 300 and 400 °C with each gas at 1 bar, in eV": {"rev-vdW-DF2": [5.3, 2.16, 1.62, 1.09], "r²SCAN+rVV10": [5.76, 2.62, 2.08, 1.54], "optB88-vdW": [5.17, 2.02, 1.48, 0.95], "RPBE": [4.74, 1.6, 1.06, 0.52]}, "agreement": "The functionals agree on the sign at 300 °C, where they differ by up to 1.02 eV, or 65% of its mean size.", "by_other_methods": {"about": "Enthalpy at 298 K, partly from measurement. The gases and the solid's free atoms are in each method, in Gaussians, with rev-vdW-DF2's vibrations. The atoms condense by their elements' measured enthalpies of sublimation (CRC Handbook, 2000), and a compound forms from its elements in rev-vdW-DF2. It has no spin–orbit coupling, whose lowering of a heavy atom would put deposition further downhill. No rate or simulation uses it. Against the tabulated enthalpies of 12 reductions of gaseous halides and oxides by H₂, the mean absolute error was 0.46 eV (20% of the mean size) in ωB97M-V, 0.55 (23%) in ωB97M(2) and 0.35 (15%) in CCSD(T). So ωB97M-V missed our pass mark (0.5 eV and 15%). On the 26 reactions by which the slabs' methods were checked, the mean absolute error was 0.72 eV (21% of the mean size) in ωB97M-V, 0.85 (25%) in ωB97M(2) and 0.32 (9.4%) in CCSD(T). On the 3 that burn ligands, the mean absolute error was 1.68 eV (2.7% of the mean size) in ωB97M-V, 1.68 (2.7%) in ωB97M(2) and 0.32 (2.1%) in CCSD(T) (on the 1 that gave a value). No scored case had Rh or Ir.", "enthalpy_at_25_°C_eV": {"CCSD(T)": 3.64, "ωB97M-V": 3.06, "ωB97M(2)": 4.16}}}, "doses": [{"dose": "MoCp(CO)2(NO)", "sum": "MoCp(CO)2(NO)(g) → Mo(s) + 3/5 CpH(g) + HCN(g) + 3/2 C2* + 2/5 H* + 3 O*", "steps": [{"step": "MoCp(CO)2(NO)(g) → MoCp(CO)2(NO)*", "rev-vdW-DF2": [-6.31, 0.0, 3.7, 3.7, 3.6], "r²SCAN+rVV10": [-7.08, 0.0, 3.7, 3.7, 3.6], "optB88-vdW": [-6.07, 0.0, 3.7, 3.7, 3.6], "RPBE": [-3.28, 0.0, 3.7, 3.7, 3.6]}, {"step": "MoCp(CO)2(NO)* → MoCp(CO)2* + NO*", "note": "Its top isn't a converged saddle, but is held where a learned potential's was.", "rev-vdW-DF2": [-0.19, 0.59, 8.1, 9.1, 9.9], "r²SCAN+rVV10": [-0.25, 0.64, 7.5, 8.6, 9.5], "optB88-vdW": [-0.11, 0.6, 7.9, 9.0, 9.8], "RPBE": [-0.42, 0.5, 9.0, 9.9, 10.5], "log10_prefactor": 14.3}, {"step": "MoCp(CO)2* → MoCp(CO)* + CO*", "rev-vdW-DF2": [-0.33, 0.22, 10.2, 10.7, 11.0], "r²SCAN+rVV10": [-0.35, 0.21, 10.3, 10.7, 11.0], "optB88-vdW": [-0.35, 0.2, 10.4, 10.8, 11.1], "RPBE": [-0.47, 0.18, 10.6, 11.0, 11.2], "bonds_at_the_saddle": "Mo–C 2.88 Å", "log10_prefactor": 12.6}, {"step": "MoCp(CO)* → Mo(Cp)* + CO*", "rev-vdW-DF2": [0.47, 0.77, 6.1, 7.2, 8.0], "r²SCAN+rVV10": [0.53, 0.83, 5.4, 6.6, 7.5], "optB88-vdW": [0.65, 0.95, 4.2, 5.6, 6.7], "RPBE": [0.91, 1.31, 0.3, 2.4, 3.9], "bonds_at_the_saddle": "Mo–C 2.83 Å", "log10_prefactor": 13.9}, {"step": "Mo(Cp)* → Mo* + (Cp)*", "times": "3/5", "rev-vdW-DF2": [-0.15, 8.6, 9.4, 10.0], "r²SCAN+rVV10": [-0.15, 0.43, 8.0, 8.9, 9.5], "optB88-vdW": [-0.34, 0.25, 10.0, 10.5, 10.9], "RPBE": [-0.66, 0.13, 11.2, 11.6, 11.8], "bonds_at_the_saddle": "Mo–C 3.08 Å", "log10_prefactor": 12.7}, {"step": "Mo(Cp)* → Mo(cyclo[CCHCHCHCH])* + H*", "times": "2/5", "rev-vdW-DF2": [-0.52, 0.48, 9.5, 10.2, 10.7], "r²SCAN+rVV10": [-0.58, 0.54, 8.8, 9.7, 10.2], "optB88-vdW": [-0.55, 0.51, 9.2, 9.9, 10.5], "RPBE": [-0.54, 0.54, 8.9, 9.7, 10.3], "bonds_at_the_saddle": "C–H 1.61 Å", "log10_prefactor": 14.4}, {"step": "Mo(cyclo[CCHCHCHCH])* → Mo* + cyclo[CCHCHCHCH]*", "times": "2/5", "rev-vdW-DF2": [0.09, 0.52, 6.5, 7.6, 8.4], "r²SCAN+rVV10": [0.08, 0.54, 6.3, 7.5, 8.3], "optB88-vdW": [-0.08, 0.36, 8.2, 9.0, 9.6], "RPBE": [-0.39, 0.11, 10.9, 11.3, 11.5], "bonds_at_the_saddle": "Mo–C 2.69 Å", "log10_prefactor": 12.2}, {"step": "cyclo[CCHCHCHCH]* → CHCHCHCHC*", "times": "2/5", "rev-vdW-DF2": [-0.5, 1.06, 3.4, 5.1, 6.3], "r²SCAN+rVV10": [-0.57, 1.11, 2.9, 4.7, 6.0], "optB88-vdW": [-0.32, 1.24, 1.4, 3.5, 4.9], "RPBE": [0.07, 1.59, -2.3, 0.4, 2.3], "bonds_at_the_saddle": "C–C 1.92 Å", "log10_prefactor": 14.4}, {"step": "CHCHCHCHC* → CHCHC* + C2H2*", "times": "2/5", "rev-vdW-DF2": [-0.55, 0.79, 5.2, 6.6, 7.6], "r²SCAN+rVV10": [-0.65, 0.81, 5.0, 6.4, 7.4], "optB88-vdW": [-0.61, 0.78, 5.3, 6.7, 7.6], "RPBE": [-0.88, 0.73, 5.9, 7.2, 8.1], "bonds_at_the_saddle": "C–C 1.94 Å", "log10_prefactor": 13.6}, {"step": "CHCHC* → CHC* + CH*", "times": "2/5", "rev-vdW-DF2": [-0.34, 0.89, 4.5, 6.1, 7.2], "r²SCAN+rVV10": [-0.42, 0.95, 3.9, 5.5, 6.7], "optB88-vdW": [-0.24, 1.05, 2.9, 4.7, 6.0], "RPBE": [-0.14, 1.14, 2.0, 3.9, 5.4], "bonds_at_the_saddle": "C–C 1.87 Å", "log10_prefactor": 13.9}, {"step": "C2H2* → CHC* + H*", "times": "2/5", "rev-vdW-DF2": [-0.31, 0.71, 7.3, 8.4, 9.2], "r²SCAN+rVV10": [0.75, 6.9, 8.1, 8.9], "optB88-vdW": [-0.28, 0.79, 6.4, 7.7, 8.6], "RPBE": [-0.19, 0.89, 5.4, 6.8, 7.9], "bonds_at_the_saddle": "C–H 1.55 Å", "log10_prefactor": 14.6}, {"step": "CHC* → C2* + H*", "times": "4/5", "rev-vdW-DF2": [-0.21, 0.73, 6.6, 7.7, 8.6], "r²SCAN+rVV10": [-0.31, 0.73, 6.5, 7.7, 8.5], "optB88-vdW": [-0.24, 0.76, 6.2, 7.4, 8.3], "RPBE": [-0.24, 0.77, 6.1, 7.3, 8.2], "bonds_at_the_saddle": "C–H 1.43 Å", "log10_prefactor": 14.1}, {"step": "CO* → C* + O*", "times": "2", "rev-vdW-DF2": [-1.35, 0.55, 7.0, 7.9, 8.6], "r²SCAN+rVV10": [-1.5, 0.56, 6.8, 7.8, 8.5], "optB88-vdW": [-1.36, 0.54, 7.1, 8.0, 8.7], "RPBE": [-1.21, 0.62, 6.2, 7.3, 8.1], "bonds_at_the_saddle": "C–O 1.81 Å", "log10_prefactor": 12.8}, {"step": "NO* → N* + O*", "note": "Its lowest proposed path had no saddle. Any further barrier is the height of a pose on that path over the lowest one.", "rev-vdW-DF2": [-3.27, 0.0, 13.0, 13.1, 13.1], "r²SCAN+rVV10": [-3.51, 0.0, 13.0, 13.1, 13.1], "optB88-vdW": [-3.3, 0.0, 13.0, 13.1, 13.1], "RPBE": [-3.1, 0.0, 12.9, 12.9, 12.9], "log10_prefactor": 13.1}, {"step": "CH* → C* + H*", "times": "2/5", "rev-vdW-DF2": [-0.18, 0.76, 6.0, 7.2, 8.1], "r²SCAN+rVV10": [-0.26, 0.78, 5.8, 7.1, 8.0], "optB88-vdW": [-0.19, 0.8, 5.6, 6.9, 7.9], "RPBE": [-0.2, 0.76, 6.0, 7.2, 8.1], "bonds_at_the_saddle": "C–H 1.55 Å", "log10_prefactor": 13.9}, {"step": "(Cp)* + H* → CpH*", "times": "3/5", "rev-vdW-DF2": [1.05, 1.38, -2.1, 0.5, 2.3], "r²SCAN+rVV10": [1.17, 1.5, -3.4, -0.6, 1.4], "optB88-vdW": [1.09, 1.44, -2.8, -0.1, 1.8], "RPBE": [1.12, 1.43, -2.6, 0.0, 1.9], "bonds_at_the_saddle": "C–H 1.21 Å", "log10_prefactor": 12.6}, {"step": "CpH* → CpH(g)", "times": "3/5", "rev-vdW-DF2": [2.61, 2.61, -10.0, -5.2, -1.8], "r²SCAN+rVV10": [2.95, 2.95, -13.6, -8.1, -4.3], "optB88-vdW": [2.48, 2.48, -8.6, -4.0, -0.8], "RPBE": [1.41, 1.41, 2.8, 5.4, 7.2], "log10_prefactor": 17.8}, {"step": "2 C* → C2*", "times": "7/10", "rev-vdW-DF2": [-0.3, 1.32, -0.6, 1.9, 3.6], "r²SCAN+rVV10": [-0.34, 1.4, -1.5, 1.1, 3.0], "optB88-vdW": [-0.32, 1.34, -0.8, 1.7, 3.5], "RPBE": [-0.36, 1.28, -0.1, 2.2, 3.9], "bonds_at_the_saddle": "C–C 1.97 Å", "log10_prefactor": 13.5}, {"step": "C* + N* → CN*", "rev-vdW-DF2": [0.22, 1.32, -1.1, 1.4, 3.1], "r²SCAN+rVV10": [0.23, 1.45, -2.4, 0.3, 2.2], "optB88-vdW": [0.23, 1.33, -1.1, 1.4, 3.1], "RPBE": [0.24, 1.38, -1.7, 0.9, 2.7], "bonds_at_the_saddle": "C–N 2.05 Å", "log10_prefactor": 13.0}, {"step": "CN* + H* → HCN*", "rev-vdW-DF2": [0.42, 0.97, 2.9, 4.7, 5.9], "r²SCAN+rVV10": [0.51, 1.06, 1.9, 3.9, 5.2], "optB88-vdW": [0.43, 1.03, 2.2, 4.1, 5.4], "RPBE": [0.35, 1.03, 2.2, 4.1, 5.4], "bonds_at_the_saddle": "C–H 1.46 Å", "log10_prefactor": 13.2}, {"step": "HCN* → HCN(g)", "rev-vdW-DF2": [3.2, 3.2, -16.6, -10.7, -6.6], "r²SCAN+rVV10": [3.5, 3.5, -19.8, -13.4, -8.9], "optB88-vdW": [3.05, 3.05, -15.0, -9.4, -5.5], "RPBE": [2.45, 2.45, -8.6, -4.1, -1.0], "log10_prefactor": 17.4}, {"step": "Mo* → Mo(s)", "reaction_energy_eV": {"rev-vdW-DF2": -0.52, "r²SCAN+rVV10": -0.58, "optB88-vdW": -0.5, "RPBE": -0.5}}]}, {"dose": "CH3OH", "sum": "14/5 CH3OH(g) + 3/2 C2* + 2/5 H* + 3 O* → 29/5 HCHO(g)", "steps": [{"step": "CH3OH(g) → CH3OH*", "times": "14/5", "rev-vdW-DF2": [-1.04, 0.0, 5.2, 5.1, 5.1], "r²SCAN+rVV10": [-1.2, 0.0, 5.2, 5.1, 5.1], "optB88-vdW": [-1.05, 0.0, 5.2, 5.1, 5.1], "RPBE": [-0.45, 0.0, 5.2, 5.1, 5.1]}, {"step": "CH3OH* → CH3O* + H*", "times": "14/5", "rev-vdW-DF2": [-1.73, 0.3, 11.7, 11.9, 12.1], "r²SCAN+rVV10": [-1.87, 11.0, 11.3, 11.6], "optB88-vdW": [-1.78, 0.32, 11.5, 11.8, 12.0], "RPBE": [-1.7, 0.43, 10.3, 10.8, 11.2], "bonds_at_the_saddle": "O–H 1.30 Å", "log10_prefactor": 14.6}, {"step": "CH3O* → HCHO* + H*", "times": "14/5", "rev-vdW-DF2": [-0.13, 0.72, 6.2, 7.3, 8.0], "r²SCAN+rVV10": [-0.24, 0.7, 6.4, 7.4, 8.2], "optB88-vdW": [-0.03, 0.8, 5.3, 6.6, 7.4], "RPBE": [0.1, 0.79, 5.4, 6.6, 7.5], "bonds_at_the_saddle": "C–H 1.57 Å", "log10_prefactor": 13.6}, {"step": "C2* → 2 C*", "times": "3/2", "rev-vdW-DF2": [0.3, 1.63, -3.6, -0.7, 1.4], "r²SCAN+rVV10": [0.34, 1.74, -4.8, -1.6, 0.6], "optB88-vdW": [0.32, 1.66, -3.9, -0.9, 1.2], "RPBE": [0.36, 1.64, -3.7, -0.7, 1.4], "bonds_at_the_saddle": "C–C 1.97 Å", "log10_prefactor": 13.6}, {"step": "C* + H* → CH*", "times": "3", "rev-vdW-DF2": [0.18, 0.94, 3.4, 5.2, 6.4], "r²SCAN+rVV10": [0.26, 1.04, 2.5, 4.4, 5.7], "optB88-vdW": [0.19, 0.99, 3.0, 4.8, 6.1], "RPBE": [0.2, 0.96, 3.2, 5.0, 6.2], "bonds_at_the_saddle": "C–H 1.55 Å", "log10_prefactor": 13.5}, {"step": "CH* + O* → HCO*", "times": "3", "rev-vdW-DF2": [1.6, 1.83, -6.8, -3.3, -0.9], "r²SCAN+rVV10": [1.7, 1.96, -8.2, -4.5, -1.9], "optB88-vdW": [1.57, 1.78, -6.3, -2.9, -0.6], "RPBE": [1.45, 1.68, -5.3, -2.1, 0.1], "bonds_at_the_saddle": "C–O 1.80 Å", "log10_prefactor": 12.7}, {"step": "HCO* + H* → HCHO*", "times": "3", "rev-vdW-DF2": [0.39, 0.89, 3.6, 5.3, 6.4], "r²SCAN+rVV10": [0.45, 0.98, 2.6, 4.4, 5.7], "optB88-vdW": [0.4, 0.92, 3.2, 4.9, 6.2], "RPBE": [0.41, 0.92, 3.2, 5.0, 6.2], "bonds_at_the_saddle": "C–H 1.65 Å", "log10_prefactor": 13.1}, {"step": "HCHO* → HCHO(g)", "times": "29/5", "rev-vdW-DF2": [2.52, 2.52, -9.2, -4.6, -1.4], "r²SCAN+rVV10": [2.84, 2.84, -12.5, -7.4, -3.8], "optB88-vdW": [2.46, 2.46, -8.5, -4.0, -0.9], "RPBE": [1.75, 1.75, -1.0, 2.2, 4.4], "log10_prefactor": 17.6}]}]}, "competing_reactions": {"fastest_steps_of_each_reactant_and_ligand": {"MoCp(CO)2(NO)*": [{"step": "MoCp(CO)2(NO)* → MoCp(CO)2* + NO*", "values": "as above"}, {"step": "MoCp(CO)2(NO)* → MoCp(CO)(NO)* + CO*", "rev-vdW-DF2": [-0.23, 0.49, 8.0, 8.9, 9.5], "r²SCAN+rVV10": [-0.27, 0.58, 7.1, 8.1, 8.9], "optB88-vdW": [-0.18, 0.49, 8.0, 8.9, 9.6], "RPBE": [-0.33, 0.47, 8.2, 9.1, 9.7], "bonds_at_the_saddle": "Mo–C 2.65 Å", "log10_prefactor": 13.2}, {"step": "MoCp(CO)2(NO)* → Mo(cyclo[CCHCHCHCH])(CO)2(NO)* + H*", "rev-vdW-DF2": [-0.55, 1.18, 2.0, 3.9, 5.2], "r²SCAN+rVV10": [-0.69, 1.33, 0.4, 2.5, 4.1], "optB88-vdW": [-0.39, 1.32, 0.5, 2.6, 4.2], "RPBE": [-0.39, 1.38, -0.1, 2.1, 3.7], "bonds_at_the_saddle": "C–H 1.51 Å", "log10_prefactor": 14.2}, {"step": "MoCp(CO)2(NO)* → MoCp(CO)2(NO)(g)", "rev-vdW-DF2": [6.31, 6.31, -46.7, -34.9, -26.6], "r²SCAN+rVV10": [7.08, 7.08, -54.8, -41.6, -32.3], "optB88-vdW": [6.07, 6.07, -44.1, -32.7, -24.8], "RPBE": [3.28, 3.28, -14.4, -8.2, -3.9], "log10_prefactor": 20.6}], "CH3OH*": [{"step": "CH3OH* → CH3O* + H*", "values": "as above"}, {"step": "CH3OH* → CH3* + OH*", "rev-vdW-DF2": [-2.3, 0.79, 6.3, 7.7, 8.6], "r²SCAN+rVV10": [-2.55, 0.77, 6.6, 7.8, 8.8], "optB88-vdW": [-2.31, 0.72, 7.0, 8.2, 9.1], "RPBE": [-2.26, 0.74, 6.8, 8.1, 9.0], "bonds_at_the_saddle": "C–O 2.04 Å", "log10_prefactor": 14.6}, {"step": "CH3OH* → CH2OH* + H*", "rev-vdW-DF2": [-0.6, 0.67, 6.7, 7.6, 8.3], "r²SCAN+rVV10": [-0.74, 0.69, 6.4, 7.4, 8.1], "optB88-vdW": [-0.57, 0.75, 5.8, 6.9, 7.7], "RPBE": [-0.54, 0.83, 4.9, 6.1, 7.0], "bonds_at_the_saddle": "C–H 1.49 Å", "log10_prefactor": 13.5}, {"step": "CH3OH* → CH3OH(g)", "rev-vdW-DF2": [1.04, 1.04, 5.8, 7.6, 8.8], "r²SCAN+rVV10": [1.2, 1.2, 4.1, 6.2, 7.6], "optB88-vdW": [1.05, 1.05, 5.7, 7.5, 8.7], "RPBE": [0.45, 0.45, 12.0, 12.7, 13.1], "log10_prefactor": 16.7}], "(Cp)*": [{"step": "(Cp)* → cyclo[CCHCHCHCH]* + H*", "rev-vdW-DF2": [-0.28, 0.66, 6.9, 8.0, 8.7], "r²SCAN+rVV10": [-0.35, 0.7, 6.6, 7.7, 8.4], "optB88-vdW": [-0.29, 0.69, 6.7, 7.7, 8.5], "RPBE": [-0.28, 0.68, 6.7, 7.8, 8.6], "bonds_at_the_saddle": "C–H 1.63 Å", "log10_prefactor": 13.8}], "CO*": [{"step": "CO* → C* + O*", "values": "as above"}, {"step": "CO* → CO(g)", "rev-vdW-DF2": [2.23, 2.23, -7.3, -3.2, -0.4], "r²SCAN+rVV10": [2.42, 2.42, -9.3, -4.9, -1.8], "optB88-vdW": [2.12, 2.12, -6.1, -2.3, 0.4], "RPBE": [1.59, 1.59, -0.5, 2.4, 4.4], "log10_prefactor": 16.4}], "NO*": [{"step": "NO* → N* + O*", "values": "as above"}, {"step": "NO* → NO(g)", "rev-vdW-DF2": [3.62, 3.62, -21.2, -14.6, -9.9], "r²SCAN+rVV10": [3.75, 3.75, -22.6, -15.7, -10.9], "optB88-vdW": [3.57, 3.57, -20.7, -14.1, -9.6], "RPBE": [2.92, 2.92, -13.7, -8.4, -4.7], "log10_prefactor": 17.3}]}, "the_precursor_alone": {"about": "One dose and purge of the precursor on the clean face at 400 °C, in rev-vdW-DF2's simulation.", "gases_given_off_less_taken_up_per_nm2": {"CO(g)": 8.9, "H2(g)": 7.2, "MoCp(CO)2(NO)(g)": -3.0, "N2(g)": 1.1, "HCN(g)": 0.86}, "left_on_each_nm2": {"C2*": 4.2, "C*": 3.1, "O*": 0.2}, "one_of_its_routes": "MoCp(CO)2(NO)(g) → Mo(s) + 3 CO(g) + 5/2 H2(g) + 1/2 N2(g) + 2 C2*", "steps": [{"step": "MoCp(CO)2(NO)(g) → MoCp(CO)2(NO)*", "values": "as above"}, {"step": "MoCp(CO)2(NO)* → MoCp(CO)(NO)* + CO*", "values": "as above"}, {"step": "MoCp(CO)(NO)* → MoCp(CO)* + NO*", "rev-vdW-DF2": [-0.29, 0.48, 8.0, 8.9, 9.5], "r²SCAN+rVV10": [-0.33, 0.46, 8.2, 9.0, 9.6], "optB88-vdW": [-0.28, 0.46, 8.2, 9.0, 9.6], "RPBE": [-0.56, 0.34, 9.4, 10.1, 10.5], "bonds_at_the_saddle": "Mo–N 2.73 Å", "log10_prefactor": 13.1}, {"step": "MoCp(CO)* → Mo(Cp)* + CO*", "values": "as above"}, {"step": "Mo(Cp)* → Mo(cyclo[CCHCHCHCH])* + H*", "values": "as above"}, {"step": "Mo(cyclo[CCHCHCHCH])* → Mo* + cyclo[CCHCHCHCH]*", "values": "as above"}, {"step": "cyclo[CCHCHCHCH]* → CHCHCHCHC*", "values": "as above"}, {"step": "CHCHCHCHC* → CHCHC* + C2H2*", "values": "as above"}, {"step": "CHCHC* → CHC* + CH*", "values": "as above"}, {"step": "C2H2* → CHC* + H*", "values": "as above"}, {"step": "CHC* → C2* + H*", "times": "2", "values": "as above"}, {"step": "NO* → N* + O*", "values": "as above"}, {"step": "CH* → C* + H*", "values": "as above"}, {"step": "C* + O* → CO*", "rev-vdW-DF2": [1.35, 1.9, -6.9, -3.4, -0.9], "r²SCAN+rVV10": [1.5, 2.06, -8.6, -4.8, -2.1], "optB88-vdW": [1.36, 1.9, -6.9, -3.4, -0.9], "RPBE": [1.21, 1.83, -6.2, -2.8, -0.4], "bonds_at_the_saddle": "C–O 1.81 Å", "log10_prefactor": 13.3}, {"step": "CO* → CO(g)", "times": "3", "values": "as above"}, {"step": "2 H* → H2*", "times": "5/2", "rev-vdW-DF2": [1.09, 1.13, 1.6, 3.8, 5.3], "r²SCAN+rVV10": [1.22, 1.23, 0.1, 2.6, 4.3], "optB88-vdW": [1.1, 1.15, 1.4, 3.6, 5.1], "RPBE": [1.1, 1.13, 1.5, 3.7, 5.2], "bonds_at_the_saddle": "H–H 1.11 Å", "log10_prefactor": 13.7}, {"step": "H2* → H2(g)", "times": "5/2", "rev-vdW-DF2": [0.44, 0.44, 10.3, 11.0, 11.5], "r²SCAN+rVV10": [0.57, 0.57, 8.9, 9.9, 10.5], "optB88-vdW": [0.41, 0.41, 10.6, 11.3, 11.8], "RPBE": [0.27, 0.27, 12.1, 12.5, 12.8], "log10_prefactor": 14.9}, {"step": "2 N* → N2*", "times": "1/2", "rev-vdW-DF2": [1.49, 1.7, -5.1, -2.0, 0.3], "r²SCAN+rVV10": [1.68, 1.91, -7.3, -3.8, -1.3], "optB88-vdW": [1.53, 1.74, -5.5, -2.3, 0.0], "RPBE": [1.61, 1.84, -6.6, -3.2, -0.8], "bonds_at_the_saddle": "N–N 1.72 Å", "log10_prefactor": 13.0}, {"step": "N2* → N2(g)", "times": "1/2", "rev-vdW-DF2": [1.91, 1.91, -3.3, 0.2, 2.6], "r²SCAN+rVV10": [2.03, 2.03, -4.6, -0.9, 1.7], "optB88-vdW": [1.79, 1.79, -2.1, 1.2, 3.5], "RPBE": [0.99, 0.99, 6.4, 8.2, 9.5], "log10_prefactor": 17.0}, {"step": "Mo* → Mo(s)", "values": "as above"}]}, "by_thermodynamics": {"about": "Each reactant's most favourable overall reaction by itself or with the film, whatever its rate, among the calculated solids and this network's gases, by rev-vdW-DF2's free energy at 300 °C.", "MoCp(CO)2(NO)": {"reaction": "33/2 Mo(s) + MoCp(CO)2(NO)(g) → 7 Mo2C(s) + Mo2N(s) + 3/2 MoO2(s) + 5/2 H2(g)", "electronic energy, and free energy at 200, 300 and 400 °C with each gas at 1 bar, in eV": {"rev-vdW-DF2": [-10.91, -11.78, -11.79, -11.84], "r²SCAN+rVV10": [-10.81, -11.68, -11.7, -11.74], "optB88-vdW": [-10.86, -11.73, -11.75, -11.79], "RPBE": [-6.62, -7.49, -7.5, -7.54]}, "agreement": "The functionals agree on the sign at 300 °C, where they differ by up to 4.29 eV, or 40% of its mean size."}, "CH3OH": {"reaction": "5/2 Mo(s) + CH3OH(g) → Mo2C(s) + 1/2 MoO2(s) + 2 H2(g)", "electronic energy, and free energy at 200, 300 and 400 °C with each gas at 1 bar, in eV": {"rev-vdW-DF2": [-1.41, -2.13, -2.19, -2.26], "r²SCAN+rVV10": [-1.32, -2.03, -2.09, -2.16], "optB88-vdW": [-1.53, -2.25, -2.31, -2.38], "RPBE": [-0.63, -1.35, -1.41, -1.48]}, "agreement": "The functionals agree on the sign at 300 °C, where they differ by up to 0.90 eV, or 45% of its mean size."}}, "decomposition_in_the_gas": {"method": "Single points in Gaussian bases in our DFT code, on PBE0-D3(BJ) structures, for the single steps that a search with the learned potential OrbMol-v2 found likeliest. Saddles have transition-state theory's rates, and bonds that break without one a ceiling, from rejoining at every collision. The rates are for 10 Pa of the vapour in 100 Pa of N2, and are forward ones alone, so less is lost where the products rejoin. Surfaces, chains and routes of several steps aren't counted, and can be far faster. Against 5 measured rates of silanes' and aluminium alkyls' eliminations at high pressure, the rates were off by a mean factor of 18.1 in ωB97M-V, 19.8 in PBE0-D3(BJ) and 86.0 in r²SCAN-D4. As free-energy barriers, in ωB97M-V, 8 differences between them of over 0.2 eV (0.68 on average) were 29% off, and 100% had the right sign. So ωB97M-V missed our pass mark (tenfold, with differences under 50% off and 85% right in sign). No transition metal's rate was checked, nor the slowing at low pressure. These rates aren't in the simulation.", "MoCp(CO)2(NO)": {"fastest_at_400_°C": "MoCp(CO)2(NO) → MoCp(CO)(NO) + CO", "log10 of a ceiling on the calculated channels' forward rate per second at 200, 300 and 400 °C": {"ωB97M-V": [-3.8, 0.0, 2.7], "PBE0-D3(BJ)": [-7.1, -2.7, 0.4], "r²SCAN-D4": [-8.1, -3.5, -0.3], "ωB97M(2)": [-5.1, -1.0, 1.8], "CCSD(T)": [-4.5, -0.5, 2.2]}}, "CH3OH": {"fastest_at_400_°C": "CH3OH → CH3 + OH", "log10 of a ceiling on the calculated channels' forward rate per second at 200, 300 and 400 °C": {"ωB97M-V": [-27.2, -20.1, -15.0], "PBE0-D3(BJ)": [-26.3, -19.3, -14.4], "r²SCAN-D4": [-24.5, -17.9, -13.2], "ωB97M(2)": [-27.5, -20.3, -15.2], "CCSD(T)": [-26.8, -19.7, -14.8]}}}}, "simulated_growth": {"about": "Simulated every 25 °C. Growth is the metal's atoms a nm² in the last cycle, and counts from 0.15. It's unlimited, as in chemical vapour deposition, if it's over 30 or if a dose of the precursor by itself still deposits over a quarter as much after 200 to 1,900 s of it, on the shared steps, which lack any traps or routes that this cycle's add. That deposit may then still be changing, by tenfold or more. What one reactant deposits otherwise is named at about that share, and etching is a net loss of the metal. Such rates assume an endless supply of gas. Self-limited growth needn't be saturated, since the cycle may clear the residues that stop a reactant by itself. A window is where growth is self-limited, the metal's share of the deposit is within 9 at.% of the film's, the precursor doesn't go on depositing with its residues, and no foreign solid is named. One is named only if it's favoured at the end of every dose (in unlimited growth, of the precursor's), among the elements and the incomplete set of compounds, nearly all binary, that were calculated. The face also has to hold over one atom a nm² of each of its foreign elements, even if only in whole ligands, so a solid may be favoured within a window too. Of several, the one that gains most for each of its atoms is named, though another may be more stable. All four functionals put every checked deposition from a halide, a carbonyl or RuO4 too far uphill, by about half of its enthalpy's mean size, so a lack of growth, or etching, may be false even where they agree.", "doubt": "In the model all sites are alike, and each fragment and top has the best place that was found, so on this face every site can act as the step's edge, and the terraces have no paths of their own. The precursor's carbon has no sink in the model's main runs, so any that stays shuts the face, and limits the growth by assumption. A lack of deposition by the precursor alone, or a window's upper end, is therefore no sign that it's stable. In the other limit, if its carbon can also become graphite with no barrier, which may be too easy, the precursor alone first goes on depositing at 525 °C in rev-vdW-DF2. Only bare C atoms and chains become graphite, so any other fragments can jam the face, and delay that by over 100 K. Near or below the simulated amounts of C*, DFT's layers rebuild the face or react, so their saturation is unsure, and a real face may go on reacting.", "rev-vdW-DF2": {"outcomes": {"50 to 650 °C": "no growth of Mo, with solid C favoured"}, "°C": [100, 150, 200, 250, 300, 350, 400], "Mo in a cycle": [0, 0, 0, 0, 0, 0, 0], "Mo from the precursor alone, with no sink for its carbon": [0.0052, 0, 0, 0.0078, 0.018, 0, 0], "Mo from the precursor alone, if its residues can form solids, and its carbon graphite, with no barrier": [0.0062, 0.0081, 0.023, 0, 0, 0, 0], "C left in broken ligands by its first dose": [5.2, 10, 9.6, 9.4, 9.2, 10, 12], "at_400_°C_where_the_cycles_give_no_growth": {"left_on_each_nm2": {"C2*": 7.5, "O*": 6.8, "C*": 0.47}, "most_limiting_step": "C* + O* → CO*, in the dose and purge of CH3OH. Its barrier on the bare face is 1.90 eV. Made ten times faster both ways, it raises the growth a few cycles later from 1.9e-07 to 0.00029, the most of 4 tried that pile up no residue. Over the last 20 of 200 more cycles the mean growth is 0.00018 with that haste, and 2e-07 without."}}, "r²SCAN+rVV10": {"outcomes": {"50 to 650 °C": "no growth of Mo, with solid C favoured"}, "°C": [100, 150, 200, 250, 300, 350, 400], "Mo in a cycle": [0, 0, 0, 0, 0, 0, 0], "Mo from the precursor alone, with no sink for its carbon": [0, 0.021, 0, 0, 0, 0.018, 0], "Mo from the precursor alone, if its residues can form solids, and its carbon graphite, with no barrier": [0, 0.028, 0.01, 0.026, 0.014, 0.011, 0.016], "C left in broken ligands by its first dose": [5.7, 7.0, 10, 9.6, 9.5, 9.8, 10], "at_400_°C_where_the_cycles_give_no_growth": {"left_on_each_nm2": {"C2*": 8.2, "O*": 8.0, "C*": 0.074}}}, "optB88-vdW": {"outcomes": {"50 to 650 °C": "no growth of Mo, with solid C favoured"}, "°C": [100, 150, 200, 250, 300, 350, 400], "Mo in a cycle": [0, 0, 0, 0, 0, 0, 0], "Mo from the precursor alone, with no sink for its carbon": [0.013, 0, 0, 0.0066, 0.013, 0, 0], "Mo from the precursor alone, if its residues can form solids, and its carbon graphite, with no barrier": [0.015, 0, 0, 0.021, 0.0089, 0.035, 0.03], "C left in broken ligands by its first dose": [5.7, 10, 9.4, 9.4, 8.9, 9.7, 11], "at_400_°C_where_the_cycles_give_no_growth": {"left_on_each_nm2": {"C2*": 7.3, "O*": 6.7, "C*": 0.34}, "most_limiting_step": "HCHO* → HCHO(g), in the dose and purge of CH3OH. Its barrier on the bare face is 2.46 eV. Made ten times faster both ways, it raises the growth a few cycles later from 3.9e-07 to 2.2e-05, the most of 3 tried that pile up no residue. Over the last 20 of 200 more cycles the mean growth is 6.9e-05 with that haste, and 5e-07 without."}}, "RPBE": {"outcomes": {"50 to 625 °C": "no growth of Mo, with solid C favoured", "650 °C": "no growth of Mo, with solid Mo2C favoured"}, "°C": [100, 150, 200, 250, 300, 350, 400], "Mo in a cycle": [0, 0, 0, 0, 0, 0, 0], "Mo from the precursor alone, with no sink for its carbon": [0, 0, 0, 0, 0.016, 0, 0], "Mo from the precursor alone, if its residues can form solids, and its carbon graphite, with no barrier": [0, 0, 0, 0, 0.027, 0.025, 0.63], "C left in broken ligands by its first dose": [1.1, 2.2, 3.0, 3.6, 4.1, 6.4, 8.0], "at_400_°C_where_the_cycles_give_no_growth": {"left_on_each_nm2": {"C2*": 3.6, "C*": 3.2, "O*": 1.6}}}, "rev-vdW-DF2, if every adsorbate crowds every other": {"50 to 350 °C": "no growth of Mo, with solid C favoured", "375 to 425 °C": "no growth of Mo, with solid C favoured; the precursor by itself deposits more if its residues can form MoC", "450 to 650 °C": "unlimited growth, with solid C favoured; the precursor by itself deposits more if its residues can form MoC"}}, "one_simulated_cycle": {"about": "Cycle 100 of rev-vdW-DF2's simulation at 400 °C, on each nm². Only the largest amounts are given.", "doses": [{"dose": "MoCp(CO)2(NO)", "gases_given_off_less_taken_up": {"CO(g)": 0.024}, "left_after_its_purge": {"C2*": 7.5, "O*": 6.8, "C*": 0.48}}, {"dose": "CH3OH", "gases_given_off_less_taken_up": {"H2(g)": 0.51, "CH3OH(g)": -0.43, "HCHO(g)": 0.35, "CO(g)": 0.052}, "left_after_its_purge": {"C2*": 7.5, "O*": 6.8, "C*": 0.47}}]}, "simulated_window_up_to_400_°C": {"rev-vdW-DF2": "none", "r²SCAN+rVV10": "none", "optB88-vdW": "none", "RPBE": "none", "agreement": "No functional has one.", "rev-vdW-DF2, if every adsorbate crowds every other": "none"}}